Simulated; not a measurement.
{"conductor": "CoSi (B20)", "boundary": "Σ11 (113) twin boundary", "disorientation_deg": 50.5, "series": ["The resistance of grain boundaries in CoSi (B20): twins by 180° on planes through [1-10]", "The resistance of grain boundaries in CoSi (B20): twins by 180° on planes through [11-2]", "The resistance of grain boundaries in CoSi (B20): the misorientation of the (113) twin, on other planes through [1-10]", "The resistance of the Σ11 (113) twin boundary in cubic conductors"], "method": "Landauer transmission at zero bias between two semi-infinite perfect crystals, from plane-wave PAW DFT in our DFT code, in r²SCAN, PBEsol and LDA, all on one structure. The junction's potential comes from a slab of 420 atoms, with about 25 Å or more of each crystal, k-points that span 38 Å or more, Fermi–Dirac occupations at 300 K and no search for lower electronic states. Each crystal's potential comes from a bulk run of its own. The plane waves fade out smoothly around 510 eV in r²SCAN, 390 eV in PBEsol and 510 eV in LDA. The conductance per area, G, is averaged over the electrons' energies at 300 K, with the atoms at rest, and is summed over 674 inequivalent k-points in r²SCAN, which the program refined. With G₁ and G₂ the perfect crystals' ballistic conductances, the specific resistance is 1/G − (1/G₁ + 1/G₂)/2, a formula that takes the arriving electrons' directions to be randomised. G is both spins' sum, as if they mixed freely in the crystals. 1 fΩ m² is 10⁻¹⁵ Ω m². In r²SCAN, PBEsol and LDA we left out the program's second self-consistent run, at 300 K and on refined k-points.", "structure_found_by": "The clean boundary is flat, ordered and at 0 K. 2,870 trials on interatomic potentials, ranked by the learned potential PET-MAD, proposed its forms, at the crystal's own composition. r²SCAN relaxed the best in a periodic bicrystal, whose boundaries are about 13 Å apart, and this is the lowest that ended soundly, or the simplest that ties with it. It was then set between two perfect crystals at r²SCAN's lattice, which were held at the offset of that bicrystal's grains, and r²SCAN relaxed the 20 Å between them again, in a slab with about 7 Å or more of each.", "tests": "On 15 ordered grain boundaries in 11 conductors, 25 Å of each crystal in the slab changed the resistance by at most 0.5%. Relaxing a region about 10 Å thicker around each of those boundaries changed its resistance by at most 2%. As a second code, SIESTA with TBtrans repeated 200 of our smaller ordered boundaries in PBEsol, on the same structures and by the same formula. Of those, 95 had a guest, and 183 were drawn at random. It gave no result on 2 more. Our DFT code's whole resistance differed from SIESTA's by a median 1.3%, and by at most 20%.", "lab_check": "We found no usable measurement of the resistance of a boundary or fault in such a compound. On elemental metals' clean boundaries this method missed its lab check, as in earlier studies, since real polycrystals resisted up to several times as much.", "doubts": ["Some of these results are doubtful; see the notes after them."], "results": {"r²SCAN": {"specific_resistance_fOhm_m2": 49.1, "conductance_per_fOhm_m2": 0.01555, "perfect_crystal's_ballistic_conductance_per_fOhm_m2": 0.0659, "percent_of_channels_reflected": 76.4, "specific_resistance_by_spin_fOhm_m2": {"up": 117, "down": 81.9}, "program's_estimate_of_the_k_sum's_error_in_the_conductance_percent": 0.9}, "PBEsol": {"specific_resistance_fOhm_m2": 33.2, "conductance_per_fOhm_m2": 0.0215, "perfect_crystal's_ballistic_conductance_per_fOhm_m2": 0.0753, "percent_of_channels_reflected": 71.5, "specific_resistance_by_spin_fOhm_m2": {"up": 67.1, "down": 67.1}, "program's_estimate_of_the_k_sum's_error_in_the_conductance_percent": 1.0}, "LDA": {"specific_resistance_fOhm_m2": 32.3, "conductance_per_fOhm_m2": 0.02222, "perfect_crystal's_ballistic_conductance_per_fOhm_m2": 0.0785, "percent_of_channels_reflected": 71.7, "specific_resistance_by_spin_fOhm_m2": {"up": 65.6, "down": 65.6}, "program's_estimate_of_the_k_sum's_error_in_the_conductance_percent": 1.0}}, "range_across_methods_as_percent_of_their_mean": 44.1, "resistivity_that_one_such_boundary_across_a_line_every_10_nm_would_add_uOhm_cm": {"r²SCAN": 491, "PBEsol": 332, "LDA": 323}, "copper_calculated_likewise": {"boundary": "Σ5 (210)[001] symmetric tilt boundary", "specific_resistance_fOhm_m2": {"r²SCAN": 0.142, "PBEsol": 0.14, "LAK": 0.146}, "this_boundary's_over_that": {"r²SCAN": 350, "PBEsol": 240}}, "the_boundary": {"about": "In r²SCAN, for the clean boundary in the periodic bicrystal. A bond joins unlike atoms within 2.99 Å. An atom is disturbed if its neighbours lie, as a root mean square, over a tenth of the shortest bond from their places in either grain.", "lattice_constants_A": [4.382, 4.382, 4.382], "energy_J_m2": 1.217, "excess_volume_A3_per_A2": 0.24, "repeat's_area_A2": 63.7, "the_boundary's_plane_is": "no mirror or glide plane", "disturbed_atoms_per_nm2": 39.2, "net_bonds_missing_per_nm2": 9.4, "shortest_distances_A": {"bicrystal": {"Co–Co": 2.59, "Co–Si": 2.15, "Si–Si": 2.35}, "bulk": {"Co–Co": 2.7, "Co–Si": 2.29, "Si–Si": 2.71}}}, "its_electrons": {"method": "r²SCAN", "percent_reflected_at_0.15_eV_below_the_Fermi_level_at_it_and_0.15_eV_above": [80, 68, 61], "least_and_most_Bader_charge_e": {"between_the_crystals": {"Co": [-0.65, -0.35], "Si": [0.36, 0.6]}, "in_the_lower_crystal": {"Co": -0.53, "Si": 0.53}}, "least_and_most_moment_muB": {"Co": [-0.31, 0.53], "Si": [-0.02, 0.01]}}, "structure": {"repeat_in_the_plane_A": [[6.1976, 0.0, 0.0], [3.0988, 10.2776, 0.0]], "lower_crystal": {"fills_the_heights_below_A": 3.724, "vectors_A": [[6.1976, 0.0, 0.0], [3.0988, 10.2776, 0.0], [3.0988, 2.803, 1.3213]], "atoms_A": [["Co", 4.416, 5.569, 2.05], ["Co", 2.866, 7.206, 5.245], ["Co", 5.062, 8.567, 4.475], ["Co", 5.318, 6.231, 5.796], ["Si", 4.416, 8.177, 6.662], ["Si", 5.965, 6.66, 3.524], ["Si", 3.836, 5.199, 4.351], ["Si", 3.446, 7.535, 3.03]]}, "atoms_between_A": [["Co", 5.966, 4.402, 3.921], ["Si", 4.417, 2.57, 4.018], ["Si", 3.836, 5.198, 4.35], ["Si", 3.447, 0.059, 4.352], ["Co", 2.221, 3.426, 4.473], ["Co", 5.064, 8.565, 4.475], ["Co", 1.318, 0.894, 4.692], ["Si", 2.868, 9.46, 4.845], ["Co", 2.867, 7.204, 5.245], ["Si", 7.517, 5.375, 5.339], ["Si", 6.935, 8.001, 5.674], ["Si", 6.548, 2.859, 5.668], ["Co", 5.321, 6.231, 5.794], ["Co", 5.066, 1.088, 5.795], ["Co", 4.419, 3.697, 6.009], ["Si", 2.87, 1.983, 6.162], ["Co", 5.964, 10.003, 6.568], ["Si", 4.415, 8.176, 6.665], ["Si", 3.449, 5.666, 6.989], ["Si", 0.739, 0.518, 6.994], ["Co", 1.972, 3.894, 7.109], ["Co", 8.418, 9.03, 7.121], ["Co", 7.517, 6.501, 7.338], ["Si", 5.97, 4.79, 7.474], ["Co", 5.969, 2.527, 7.882], ["Si", 4.418, 0.696, 7.983], ["Si", 3.841, 3.319, 8.305], ["Si", 6.543, 8.463, 8.32], ["Co", 2.232, 1.545, 8.428], ["Co", 5.061, 6.697, 8.439], ["Co", 4.415, 9.297, 8.672], ["Si", 2.866, 7.594, 8.812], ["Co", 2.873, 5.344, 9.211], ["Si", 1.333, 3.512, 9.279], ["Si", 0.35, 0.971, 9.628], ["Si", 6.933, 6.142, 9.644], ["Co", 5.335, 4.367, 9.719], ["Co", 8.157, 9.489, 9.775], ["Co", 4.429, 1.817, 9.985], ["Si", 2.88, 0.098, 10.136], ["Co", 5.972, 8.14, 10.555], ["Si", 4.419, 6.307, 10.623], ["Si", 3.479, 3.799, 10.936], ["Co", 2.007, 2.025, 10.986], ["Si", 3.817, 8.942, 10.993], ["Co", 2.193, 7.171, 11.098], ["Co", 7.544, 4.637, 11.267], ["Si", 5.997, 2.935, 11.362], ["Co", 5.967, 0.707, 11.886], ["Si", 7.534, 9.081, 11.979], ["Co", 5.093, 4.787, 12.338], ["Si", 6.544, 6.518, 12.371], ["Si", 3.856, 1.423, 12.403], ["Co", 5.246, 9.95, 12.464], ["Co", 4.383, 7.422, 12.594], ["Si", 2.884, 5.671, 12.709], ["Si", 1.436, 1.727, 13.038], ["Co", 3.064, 3.402, 13.186], ["Si", 5.395, 3.229, 13.911], ["Si", 5.905, 8.333, 13.933], ["Co", 8.071, 7.469, 13.953], ["Co", 7.381, 10.09, 13.957], ["Co", 7.187, 4.964, 14.022], ["Si", 3.4, 9.232, 14.015], ["Co", 6.413, 1.243, 14.782], ["Si", 1.751, 3.064, 14.95], ["Si", 2.394, 0.395, 15.122], ["Si", 2.788, 5.588, 15.192], ["Co", 4.229, 7.381, 15.283], ["Co", 3.971, 2.185, 15.343], ["Co", 4.865, 4.742, 15.547], ["Si", 6.419, 6.409, 15.592], ["Co", 6.459, 8.665, 16.07], ["Si", 4.882, 0.221, 16.161], ["Si", 2.372, 7.903, 16.434], ["Si", 5.824, 2.779, 16.516], ["Co", 4.006, 9.682, 16.551], ["Co", 7.337, 4.532, 16.637], ["Co", 1.769, 1.875, 16.852], ["Si", 3.332, 3.629, 16.994], ["Co", 3.339, 5.902, 17.38], ["Si", 4.889, 7.721, 17.468], ["Si", 5.464, 5.094, 17.807], ["Si", 5.85, 10.203, 17.812], ["Co", 7.092, 6.86, 17.906], ["Co", 4.205, 1.71, 17.939], ["Co", 7.985, 9.376, 18.148], ["Si", 6.421, 0.808, 18.301], ["Co", 6.428, 3.072, 18.709], ["Si", 1.787, 4.917, 18.803], ["Si", 2.755, 7.423, 19.121], ["Si", 2.358, 2.279, 19.149], ["Co", 4.239, 9.188, 19.242], ["Co", 3.977, 4.056, 19.25], ["Co", 4.888, 6.584, 19.468], ["Si", 6.435, 8.289, 19.616], ["Co", 3.333, 0.269, 20.026], ["Si", 4.879, 2.103, 20.12], ["Si", 8.562, 9.75, 20.448], ["Si", 5.849, 4.616, 20.449], ["Co", 0.875, 1.241, 20.579], ["Co", 7.336, 6.387, 20.568], ["Co", 1.782, 3.779, 20.794], ["Si", 3.334, 5.491, 20.942], ["Co", 3.331, 7.746, 21.341], ["Si", 4.881, 9.573, 21.436], ["Si", 5.462, 6.948, 21.768], ["Si", 2.75, 1.808, 21.772], ["Co", 7.076, 8.718, 21.894], ["Co", 4.233, 3.581, 21.893], ["Co", 4.881, 0.973, 22.114], ["Si", 6.429, 2.684, 22.264], ["Co", 6.431, 4.941, 22.664], ["Si", 7.98, 6.773, 22.757], ["Si", 2.363, 4.146, 23.089], ["Si", 8.949, 9.283, 23.088], ["Co", 3.979, 5.916, 23.214], ["Co", 1.135, 0.776, 23.217]], "upper_crystal": {"fills_the_heights_above_A": 23.323, "vectors_A": [[-6.1976, 0.0, 0.0], [-3.0988, -10.2776, 0.0], [-3.0988, -2.803, 1.3213]], "atoms_A": [["Co", 4.881, 4.709, 15.504], ["Co", 6.43, 3.072, 18.698], ["Co", 4.234, 1.711, 17.928], ["Co", 3.978, 4.047, 19.25], ["Si", 4.881, 2.101, 20.115], ["Si", 3.331, 3.617, 16.978], ["Si", 5.461, 5.078, 17.804], ["Si", 5.85, 2.743, 16.483]]}}, "notes_on_the_results": {"doubts": ["In r²SCAN, PBEsol and LDA: a crystal has few channels. ", "In r²SCAN: the program warned of cutoff below recommended.", "In PBEsol and LDA: the program warned of lost moment."]}, "run_times": ["r²SCAN relaxation between two leads, in our DFT code (202 atoms): 93 s on one H100.", "transmission in our DFT code, with no result as it ran out of memory, 6 runs: 382 to 1,030 s each on one H100.", "r²SCAN transmission in our DFT code, in which at least one calculation stopped for want of memory, 2 runs: 3 to 4 s each on 32 vCPUs (AMD EPYC, Intel Xeon).", "PBEsol transmission in our DFT code, in which at least one calculation stopped for want of memory, 2 runs: 446 to 1,744 s each on 32 vCPUs (AMD EPYC, Intel Xeon).", "LDA transmission in our DFT code, in which at least one calculation stopped for want of memory, 2 runs: 3 s each on 32 vCPUs (AMD EPYC, Intel Xeon).", "r²SCAN transmission in our DFT code (420 atoms): 1,848 s on one H100.", "PBEsol transmission in our DFT code (420 atoms): 1,571 s on one H100.", "LDA transmission in our DFT code (420 atoms): 2,057 s on one H100."]}